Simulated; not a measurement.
{"formula": "BaSn(BO3)2", "space_group": "R-3", "property": "Seebeck coefficient against doping and temperature", "of": {"carriers": "holes"}, "method": {"name": "Boltzmann equation at a constant relaxation time, on HSE06's bands with spin–orbit coupling, as our own script fitted them to its levels and r²SCAN's", "program": "The DFT code and BoltzTraP2 26.3.1", "known_error": "In our only tests with gaps over 1 eV in r²SCAN, on three oxides and TiCoSb, whose gaps reach 2.2 eV, it fell short of all 14 measured coefficients, typically by a third."}, "notes": ["BoltzTraP2 interpolated the bands from 195 k-points that symmetry leaves distinct, and misses further points near the edges by about 1 meV.", "Each mass is that of one parabolic band with as many holes and the same conductivity or Seebeck coefficient.", "The values without an axis are for grains of all orientations side by side.", "While one sign of carrier conducts, the coefficient depends on how the relaxation time changes with energy, and not on its length. The second set of values has scattering in proportion to the density of states, which in doped crystals missed measurements by more, nearly always falling short, and sometimes had the wrong sign.", "Doping only moves the Fermi level in the static crystal's bands, which is crude at 10²¹ per cm³. Phonon drag and polarons are left out, and whether the crystal can be so doped or so heated isn't calculated.", "The remaining notes are on the crystal's structure and ground state.", "The gap in r²SCAN is typically 20 to 30% too narrow, by our tests."], "caution": "Some of these results are doubtful; see the notes after them.", "values": {"net_doping_per_cm3": [1e+18, 1e+19, 1e+20, 1e+21], "seebeck_coefficient_microvolt_per_K": {"300 K": [801, 602, 404, 207], "600 K": [842, 644, 445, 245], "900 K": [867, 668, 470, 270]}, "seebeck_coefficient_with_scattering_by_density_of_states_microvolt_per_K": {"300 K": [761, 563, 366, 181], "600 K": [844, 646, 448, 252], "900 K": [885, 687, 489, 292]}, "seebeck_coefficient_by_axis_microvolt_per_K": {"a": {"300 K": [798, 600, 402, 205], "600 K": [843, 645, 446, 247], "900 K": [869, 671, 473, 274]}, "c": {"300 K": [810, 611, 412, 212], "600 K": [838, 639, 441, 239], "900 K": [856, 657, 459, 258]}}, "conductivity_over_relaxation_time_1e18_per_ohm_m_s": {"300 K": [0.0055, 0.055, 0.54, 5.1], "600 K": [0.0037, 0.037, 0.36, 3.5], "900 K": [0.0028, 0.028, 0.28, 2.7]}, "conductivity_over_relaxation_time_by_axis_1e18_per_ohm_m_s": {"a": {"300 K": [0.0065, 0.065, 0.64, 6.0], "600 K": [0.0043, 0.043, 0.43, 4.1], "900 K": [0.0033, 0.033, 0.33, 3.2]}, "c": {"300 K": [0.0034, 0.034, 0.34, 3.3], "600 K": [0.0023, 0.023, 0.23, 2.2], "900 K": [0.0017, 0.017, 0.17, 1.6]}}, "fermi_level_below_the_valence_band_top_eV": {"300 K": [-0.19, -0.13, -0.07, 0.0], "600 K": [-0.42, -0.3, -0.18, -0.06], "900 K": [-0.67, -0.49, -0.31, -0.13]}, "conductivity_mass_in_electron_masses": {"300 K": [5.2, 5.2, 5.2, 5.5], "600 K": [7.7, 7.7, 7.7, 8.1], "900 K": [10, 10, 10, 11]}, "seebeck_mass_in_electron_masses": {"300 K": [11, 11, 11, 10], "600 K": [7.4, 7.4, 7.4, 7.0], "900 K": [6.0, 6.0, 6.0, 5.8]}, "highest_power_factor_over_relaxation_time_1e10_W_per_m_K2_s": {"300 K": 22, "600 K": 21, "900 K": 20}, "doping_at_that_power_factor_per_cm3": {"300 K": 1e+21, "600 K": 1e+21, "900 K": 1e+21}, "seebeck_coefficient_at_that_power_factor_microvolt_per_K": {"300 K": 207, "600 K": 245, "900 K": 270}, "gap_of_these_bands_eV": 5.72}, "structure": {"cell": {"a": 5.039, "c": 17.624}, "sites": [["Ba", "3a", 0, 0, 0], ["Sn", "3b", 0, 0, 0.5], ["B", "6c", 0, 0, 0.2315], ["O", "18f", 0.0335, 0.4337, 0.9021]], "relaxed_in": "r²SCAN", "starting_structure": "a calculated one, made by putting other elements into a structure from the Materials Project or the Crystallography Open Database and relaxing it with the learned potential PET-OMat"}, "ground_state": {"method": "r²SCAN", "program": "dft", "energy_above_hull_meV_per_atom": 0, "magnetic_order": "none"}, "notes_on_the_results": {"notes": ["The holes are so heavy that they may hop rather than move in bands, which the calculation assumes.", "The bands are r²SCAN's, corrected by a fit to HSE06's own levels at 51 k-points. Near the edges the fit misses a point that is left out of it by about 3 meV, on average.", "The bands have a gap of 5.72 eV, against a gap of 4.58 eV in r²SCAN with spin–orbit coupling.", "Within 0.3 eV of their top, the valence bands have maxima at the zone-boundary point k = (0.5, 0, 0.5) (3 valleys) and at a point near k = (0.61, −0.37, 1.01) (2 valleys, 0.18 eV lower). Here k is in the reciprocal axes of the conventional cell. Valleys with a barrier of under 15 meV between them count as one.", "The highest power factor is sought among the dopings of 10¹⁷ to 10²¹ per cm³ that give the coefficient the carriers' own sign, and leave the Fermi level within 0.5 eV of the gap. At 300, 600 and 900 K it is still rising at one of those limits."]}, "run_times": {"this_property": ["r²SCAN+SOC single point with band energies, 6 runs (10 atoms, 81 k-points): from 6 s (bands at 10 k-points) to 17 s (bands at 124 k-points) on 16 vCPUs (AMD EPYC), summing to 54 s.", "Gaussian-process model of a hybrid's correction to the bands, 3 runs: 1 to 2 s each on 4 vCPUs (AMD EPYC), summing to 4 s.", "HSE06+SOC single point with band energies, 2 runs (10 atoms, 50 k-points, light settings): 58 s (bands at 18 k-points) and 59 s (bands at 23 k-points) on 16 vCPUs (AMD EPYC).", "BoltzTraP2, band interpolation and Boltzmann transport (10 atoms, 9 bands, 195 irreducible k-points): 8 s on 4 vCPUs (AMD EPYC).", "BoltzTraP2, band interpolation and search for valleys (10 atoms, 9 bands, 195 irreducible k-points): 4 s on 4 vCPUs (AMD EPYC).", "Together these used 47 vCPU-minutes."]}}